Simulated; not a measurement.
{"material": "amorphous Ge₄₁As₂₅Se₃₄", "nominal_atomic_percent": {"As": 25.0, "Ge": 41.0, "Se": 34.0}, "how_its_cells_were_made": "A learned potential (a NEP) cooled 6 melts of about 100 atoms (starting temperature 1200 K) at 0.7 K/ps, under 0.3 GPa, and another, PET-MAD, annealed them. VASP, in r²SCAN+rVV10 without spin, then relaxed each glass's atoms and volume at 0 K. The melts were cooled under a load, which was chosen to bring six trial glasses near their measured densities. So fast a quench leaves more disorder than a real glass has, and the composition may really crystallise or unmix.", "cell": "Number 4 of 6. One cell's values scatter about the glass's.", "atoms_in_the_cell": {"As": 26, "Ge": 42, "Se": 35}, "structure": {"method": "A learned potential's quench, last relaxed in r²SCAN+rVV10 by our DFT code.", "cubic_cell_side_angstrom": 13.885, "positions_angstrom": {"As": [[12.8, 5.71, 0.9], [2.58, 0.53, 1.5], [13.84, 1.37, 13.84], [2.74, 1.13, 5.29], [5.36, 12.27, 0.87], [8.57, 0.67, 1.83], [8.52, 7.61, 10.25], [5.56, 12.5, 3.37], [12.33, 9.26, 8.65], [8.17, 3.76, 10.92], [0.62, 4.62, 2.31], [11.66, 2.28, 13.05], [10.82, 7.95, 5.58], [9.66, 10.94, 0.59], [13.15, 12.89, 13.88], [4.92, 0.83, 0.68], [12.83, 9.09, 4.77], [12.92, 13.66, 5.2], [9.44, 10.54, 3.01], [13.02, 5.46, 4.1], [2.56, 12.47, 9.91], [9.65, 13.15, 3.58], [11.77, 3.33, 7.53], [12.53, 7.22, 7.26], [12.07, 13.12, 2.98], [7.9, 9.17, 7.95]], "Ge": [[6.73, 3.27, 8.78], [12.98, 4.34, 12.76], [7.84, 12.58, 0.54], [13.52, 3.73, 5.77], [8.41, 8.79, 0.19], [4.35, 3.27, 11.05], [5.99, 9.06, 13.18], [11.34, 0.07, 7.18], [0.91, 7.23, 5.5], [1.39, 4.15, 9.97], [5.68, 3.01, 4.05], [13.38, 2.69, 9.26], [1.55, 10.3, 1.63], [3.9, 10.35, 10.25], [9.2, 12.72, 10.35], [7.48, 11.4, 9.08], [13.6, 10.31, 6.79], [0.93, 12.39, 6.18], [10.28, 9.6, 7.37], [13.62, 2.3, 2.3], [11.52, 5.53, 8.7], [5.81, 6.9, 3.91], [9.39, 0.89, 5.67], [6.29, 0.91, 2.81], [5.89, 0.49, 11.86], [11.13, 4.77, 2.53], [6.93, 5.92, 11.0], [9.77, 7.46, 12.42], [3.28, 6.93, 11.88], [6.82, 3.74, 6.18], [6.55, 12.13, 6.94], [2.78, 2.99, 7.99], [3.06, 8.25, 1.73], [1.73, 12.44, 0.22], [11.94, 10.65, 3.13], [8.75, 5.24, 1.61], [12.04, 1.3, 10.81], [12.82, 12.88, 11.41], [4.11, 9.56, 6.48], [12.6, 5.95, 10.91], [3.22, 13.27, 3.55], [0.42, 1.65, 4.6]], "Se": [[7.26, 10.18, 5.75], [6.5, 2.99, 12.49], [1.55, 4.82, 6.69], [10.2, 11.84, 6.49], [8.41, 13.83, 12.38], [5.35, 8.93, 1.67], [1.9, 11.26, 3.95], [4.75, 8.7, 8.83], [0.37, 11.51, 10.03], [0.83, 6.53, 9.96], [9.02, 3.27, 5.24], [1.08, 1.18, 8.3], [4.2, 12.06, 6.97], [2.32, 6.59, 0.25], [3.32, 2.95, 3.82], [5.95, 11.56, 10.89], [12.01, 8.04, 11.86], [2.88, 13.3, 12.13], [13.15, 9.61, 1.27], [1.44, 3.78, 12.37], [9.92, 0.98, 9.61], [3.02, 9.37, 12.23], [5.23, 1.43, 9.44], [5.81, 6.52, 13.0], [6.45, 6.06, 6.18], [5.17, 5.12, 9.43], [1.71, 9.02, 7.32], [9.76, 5.21, 13.11], [7.06, 0.46, 6.19], [10.98, 11.34, 11.01], [11.3, 2.38, 2.84], [9.16, 5.91, 8.62], [5.93, 4.81, 2.52], [8.95, 7.65, 2.24], [3.06, 7.16, 3.85]]}}, "density": {"method": "The volume that VASP's r²SCAN+rVV10 gave after the learned potential's quench.", "known_error": "It was about 4% under the measured density in 32 chalcogenide glasses and films.", "g_per_cm3": 4.82}, "thermal_conductivity": {"method": "Calculated by the harmonic theory of Allen and Feldman, in r²SCAN+rVV10 without spin, by our plane-wave PAW DFT code. That relaxed the cell's atoms again at its volume, to 0.003 eV/Å, and found its force constants by perturbation theory, at 300 eV and Γ. They were interpolated to 4×4×4 wavevectors, with the long-ranged forces of the Born charges. A mode's diffusivity sums its couplings to the others by the heat flux, and we gave that sum's delta function a Gaussian's standard deviation of 0.43 meV, which is four spacings of the lower half of the modes. The modes have Bose–Einstein statistics, and the structure is frozen at every temperature. Anharmonicity, the long free paths of sound waves, any electrons' heat and a film's interfaces are left out.", "known_error": "It usually reads low, and it failed its check on changes. For about 35 chalcogenide glasses and films at room temperature, it gave a median of about 0.75 of the measured value, and 0.6 to 1.15 for eight in ten. Most bulk selenides read about 0.7, as did Ge₂Sb₂Te₅, the best-measured film, while one laboratory's films and two Te-rich glasses mostly read high. It followed the changes among bulk Ge–Ga–Se glasses, but among like tellurides it did worse than assuming none. Other temperatures are unchecked, and many such glasses soften or crystallise below 600 K.", "at_300_k_w_per_m_k": 0.213, "along_x_y_and_z_at_300_k_w_per_m_k": [0.216, 0.196, 0.226], "by_temperature_w_per_m_k": {"100 K": 0.186, "150 K": 0.201, "200 K": 0.208, "250 K": 0.211, "300 K": 0.213, "400 K": 0.214, "500 K": 0.215, "600 K": 0.216}}, "dielectric_response": {"method": "Perturbation theory in r²SCAN+rVV10 by our DFT code, on one shifted k-point, with the ions' part from the harmonic modes at Γ. One soft mode can dominate that part in a cell.", "known_error": "These weren't checked against measurements, and defect levels in a quenched cell's gap can inflate them. In 99 chalcogenide cells the electronic constant was a median 6% above that of a method in VASP, and the static one 9%. In this cell, the program warned that the k-points may be too few for this response.", "electronic_dielectric_constant": 14.3, "static_dielectric_constant": 27.2, "mean_born_charges_e": {"As": -0.19, "Ge": 1.88, "Se": -2.11}}, "run_times": ["r²SCAN+rVV10 relaxation, perturbation theory with a field and Allen–Feldman sums in our DFT code (103 atoms): 1,046 s on 16 vCPUs (AMD EPYC)."]}